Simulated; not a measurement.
{"formula": "AuGe13Si17P", "space_group": "Pm", "property": "band gap", "method": {"name": "HSE06, without phonons or spin–orbit coupling, but for the values that name the coupling", "program": "dft", "known_error": "In our tests HSE06 closed several narrow gaps, of up to 0.3 eV, and an optical one of 0.75 eV. A zero can also be false where the real crystal has a lower symmetry."}, "structure": {"cell": {"a": 5.531, "b": 3.896, "c": 31.379, "beta": 90.97}, "sites": [["Au", "1a", -0.0058, 0, -0.0015], ["Ge", "1a", 0.0336, 0, 0.7513], ["Ge", "1a", -0.0038, 0, 0.2532], ["Ge", "1a", 0.021, 0, 0.5038], ["Ge", "1a", 0.2395, 0, 0.1887], ["Ge", "1a", 0.2884, 0, 0.8157], ["Ge", "1a", 0.2629, 0, 0.4391], ["Ge", "1a", 0.2866, 0, 0.6881], ["Ge", "1b", 0.4698, 0.5, 0.0654], ["Ge", "1b", 0.4917, 0.5, 0.317], ["Ge", "1b", 0.5374, 0.5, 0.9394], ["Ge", "1b", 0.5509, 0.5, 0.8149], ["Ge", "1b", 0.7583, 0.5, 0.5036], ["Ge", "1b", 0.7349, 0.5, 0.2524], ["Si", "1a", -0.0233, 0, 0.1267], ["Si", "1a", -0.0018, 0, 0.3776], ["Si", "1a", 0.0236, 0, 0.6264], ["Si", "1a", 0.0449, 0, 0.8782], ["Si", "1a", 0.2188, 0, 0.066], ["Si", "1a", 0.2409, 0, 0.3169], ["Si", "1a", 0.2742, 0, 0.5665], ["Si", "1b", 0.5176, 0.5, 0.5668], ["Si", "1b", 0.4903, 0.5, 0.1886], ["Si", "1b", 0.5142, 0.5, 0.4397], ["Si", "1b", 0.5388, 0.5, 0.6888], ["Si", "1b", 0.7479, 0.5, 0.0076], ["Si", "1b", 0.7834, 0.5, 0.751], ["Si", "1b", 0.7339, 0.5, 0.128], ["Si", "1b", 0.7796, 0.5, 0.6272], ["Si", "1b", 0.7564, 0.5, 0.3787], ["Si", "1b", 0.8017, 0.5, 0.8785], ["P", "1a", 0.2747, 0, 0.9385]], "relaxed_in": "r²SCAN", "starting_structure": "a calculated one from the Open Quantum Materials Database"}, "values": {"band_gap_eV": 0.0, "band_gap_with_spin_orbit_eV": 0.0}, "ground_state": {"method": "r²SCAN", "program": "dft", "energy_above_hull_meV_per_atom": 44, "band_gap_eV": 0.0, "band_gap_with_spin_orbit_eV": 0.0, "magnetic_order": "none"}, "notes_on_the_results": {"notes": ["When HSE06 is made self-consistent with spin–orbit coupling, there is still no gap."]}, "run_times": {"this_property": ["HSE06 single point with band energies (32 atoms, 18 k-points, bands at 8 k-points): 1.9 min on 32 vCPUs (Intel Xeon).", "r²SCAN+SOC single point with band energies (32 atoms, 48 k-points, with a search for the band edges over many further k-points): 96 s on 16 vCPUs (AMD EPYC).", "HSE06+SOC single point with band energies (32 atoms, 18 k-points, bands at 4 k-points): 14 min on 16 vCPUs (Intel Xeon).", "Together these used 5.1 vCPU-hours."]}}